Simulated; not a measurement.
{"series": "dissociative adsorption, as the reaction changes (crystal: Si₀.₅Ge₀.₅; face: (001)-2×1; cover of the other sites: none; strain: that of growth on Si; at the two atoms of one dimer (bare Si and bare Ge))", "what_changes": "the reaction", "about": "These values are gathered from the members' own records, and the series may have further members that aren't given here. A pair of members is compared in the methods that have both. The methods disagree on it if two put it in opposite orders, each by more than any stated margin, and it's otherwise too close to tell if one is within that margin. Signs are counted likewise. A percentage is null where the mean size is within the margin. Agreement between methods doesn't show that they're right.", "quantities": [{"quantity": "the barrier from the lowest earlier minimum on the surface to the saddle, in eV", "methods_and_checks": ["Plane-wave PAW DFT on slabs in the DFT code, with no zero-point terms. A learned potential proposed the structures, r²SCAN+rVV10 converged them, and any other method is a single point on those. This sort of step missed our check against measurements. Against 3 measured activation energies of hydrides' and HCl's sticking on Si(001) and Ge(001), with zero-point terms added and the lowest of our mechanisms for each, r²SCAN+rVV10 was off by 0.33 eV on average (98% of their mean size), and too low in each. On the same structures the error was 0.26 eV (77%) in HSE06-D3(BJ), 0.21 eV (62%) in rev-vdW-DF2, 0.19 eV (57%) in RPBE. An apparent activation energy of sticking is only a rough measure of the saddle's energy from the gas. RPBE has no dispersion term, so can put a state that dispersion binds, as it does a large adsorbed molecule, far too high. The methods' agreement is therefore also counted without it."], "members": [{"member": "AsH₃(g) → AsH₂* + H*", "note": "Its own record lists a doubt. Its reaction energy is for the product in which AsH₂ goes to the Ge atom and H to the Si atom, and its other values are for a path on which AsH₂ goes to the Si atom and H to the Ge atom.", "r²SCAN+rVV10": 0.68, "HSE06-D3(BJ)": 0.79, "rev-vdW-DF2": 0.69, "RPBE": 0.7}, {"member": "BH₃(g) → BH₂* + H*", "note": "Its own record lists a doubt.", "r²SCAN+rVV10": 0.11, "HSE06-D3(BJ)": 0.12, "rev-vdW-DF2": 0.14, "RPBE": 0.14}, {"member": "GeH₄(g) → GeH₃* + H*", "note": "Its own record says why its value may be off, so it's left out here."}, {"member": "PH₃(g) → PH₂* + H*", "r²SCAN+rVV10": 0.86, "HSE06-D3(BJ)": 0.97, "rev-vdW-DF2": 0.87, "RPBE": 0.87}, {"member": "SiH₂Cl₂(g) → SiHCl₂* + H*", "note": "Its value was withheld."}, {"member": "SiH₃CH₃(g) → SiH₂CH₃* + H*", "r²SCAN+rVV10": 0.47, "HSE06-D3(BJ)": 0.51, "rev-vdW-DF2": 0.49, "RPBE": 0.33}, {"member": "SiH₄(g) → SiH₃* + H*", "note": "Its value was withheld."}, {"member": "Si₂H₆(g) → Si₂H₅* + H*", "r²SCAN+rVV10": 0.27, "HSE06-D3(BJ)": 0.3, "rev-vdW-DF2": 0.33, "RPBE": 0.33}], "agreement": {"margin": 0.03, "all methods but RPBE": {"on_each_member's_sign": {"agree": 5, "disagree": 0}, "on_each_pair's_order": {"agree": 10, "disagree": 0}}, "all methods": {"on_each_member's_sign": {"agree": 5, "disagree": 0}, "on_each_pair's_order": {"agree": 9, "disagree": 0, "too_close_to_tell": 1}}, "HSE06-D3(BJ) against r²SCAN+rVV10": {"on_each_member's_sign": {"agree": 5, "disagree": 0}, "on_each_pair's_order": {"agree": 10, "disagree": 0}, "mean_difference": 0.06, "mean_absolute_difference_as_percent_of_the_mean_size": 12.6, "mean_absolute_difference_in_changes_between_members_as_percent_of_their_mean_size": 14.7}, "rev-vdW-DF2 against r²SCAN+rVV10": {"on_each_member's_sign": {"agree": 5, "disagree": 0}, "on_each_pair's_order": {"agree": 10, "disagree": 0}, "mean_difference": 0.026, "mean_absolute_difference_as_percent_of_the_mean_size": 5.4, "mean_absolute_difference_in_changes_between_members_as_percent_of_their_mean_size": 6.3}, "RPBE against r²SCAN+rVV10": {"on_each_member's_sign": {"agree": 5, "disagree": 0}, "on_each_pair's_order": {"agree": 9, "disagree": 0, "too_close_to_tell": 1}, "mean_difference": -0.004, "mean_absolute_difference_as_percent_of_the_mean_size": 10.9, "mean_absolute_difference_in_changes_between_members_as_percent_of_their_mean_size": 22.0}}}, {"quantity": "the largest rise on the whole way from the reactants to the products, any desorption included, in eV", "methods_and_checks": ["Plane-wave PAW DFT on slabs in the DFT code, with no zero-point terms. A learned potential proposed the structures, r²SCAN+rVV10 converged them, and any other method is a single point on those. This sort of step missed our check against measurements. Against 3 measured activation energies of hydrides' and HCl's sticking on Si(001) and Ge(001), with zero-point terms added and the lowest of our mechanisms for each, r²SCAN+rVV10 was off by 0.33 eV on average (98% of their mean size), and too low in each. On the same structures the error was 0.26 eV (77%) in HSE06-D3(BJ), 0.21 eV (62%) in rev-vdW-DF2, 0.19 eV (57%) in RPBE. An apparent activation energy of sticking is only a rough measure of the saddle's energy from the gas. RPBE has no dispersion term, so can put a state that dispersion binds, as it does a large adsorbed molecule, far too high. The methods' agreement is therefore also counted without it."], "members": [{"member": "AsH₃(g) → AsH₂* + H*", "note": "Its own record lists a doubt. Its reaction energy is for the product in which AsH₂ goes to the Ge atom and H to the Si atom, and its other values are for a path on which AsH₂ goes to the Si atom and H to the Ge atom.", "r²SCAN+rVV10": 0.68, "HSE06-D3(BJ)": 0.79, "rev-vdW-DF2": 0.69, "RPBE": 0.7}, {"member": "BH₃(g) → BH₂* + H*", "note": "Its own record lists a doubt.", "r²SCAN+rVV10": 0.11, "HSE06-D3(BJ)": 0.12, "rev-vdW-DF2": 0.14, "RPBE": 0.14}, {"member": "GeH₄(g) → GeH₃* + H*", "note": "Its own record says why its value may be off, so it's left out here."}, {"member": "PH₃(g) → PH₂* + H*", "r²SCAN+rVV10": 0.86, "HSE06-D3(BJ)": 0.97, "rev-vdW-DF2": 0.87, "RPBE": 0.87}, {"member": "SiH₂Cl₂(g) → SiHCl₂* + H*", "note": "Its value was withheld."}, {"member": "SiH₃CH₃(g) → SiH₂CH₃* + H*", "r²SCAN+rVV10": 0.47, "HSE06-D3(BJ)": 0.51, "rev-vdW-DF2": 0.49, "RPBE": 0.43}, {"member": "SiH₄(g) → SiH₃* + H*", "note": "Its value was withheld."}, {"member": "Si₂H₆(g) → Si₂H₅* + H*", "r²SCAN+rVV10": 0.27, "HSE06-D3(BJ)": 0.3, "rev-vdW-DF2": 0.33, "RPBE": 0.42}], "agreement": {"margin": 0.03, "all methods but RPBE": {"on_each_member's_sign": {"agree": 5, "disagree": 0}, "on_each_pair's_order": {"agree": 10, "disagree": 0}}, "all methods": {"on_each_member's_sign": {"agree": 5, "disagree": 0}, "on_each_pair's_order": {"agree": 9, "disagree": 0, "too_close_to_tell": 1}}, "HSE06-D3(BJ) against r²SCAN+rVV10": {"on_each_member's_sign": {"agree": 5, "disagree": 0}, "on_each_pair's_order": {"agree": 10, "disagree": 0}, "mean_difference": 0.06, "mean_absolute_difference_as_percent_of_the_mean_size": 12.6, "mean_absolute_difference_in_changes_between_members_as_percent_of_their_mean_size": 14.7}, "rev-vdW-DF2 against r²SCAN+rVV10": {"on_each_member's_sign": {"agree": 5, "disagree": 0}, "on_each_pair's_order": {"agree": 10, "disagree": 0}, "mean_difference": 0.026, "mean_absolute_difference_as_percent_of_the_mean_size": 5.4, "mean_absolute_difference_in_changes_between_members_as_percent_of_their_mean_size": 6.3}, "RPBE against r²SCAN+rVV10": {"on_each_member's_sign": {"agree": 5, "disagree": 0}, "on_each_pair's_order": {"agree": 9, "disagree": 0, "too_close_to_tell": 1}, "mean_difference": 0.034, "mean_absolute_difference_as_percent_of_the_mean_size": 10.5, "mean_absolute_difference_in_changes_between_members_as_percent_of_their_mean_size": 20.9}}}, {"quantity": "the saddle's energy from the gas, in eV", "methods_and_checks": ["Plane-wave PAW DFT on slabs in the DFT code, with no zero-point terms. A learned potential proposed the structures, r²SCAN+rVV10 converged them, and any other method is a single point on those. This sort of step missed our check against measurements. Against 3 measured activation energies of hydrides' and HCl's sticking on Si(001) and Ge(001), with zero-point terms added and the lowest of our mechanisms for each, r²SCAN+rVV10 was off by 0.33 eV on average (98% of their mean size), and too low in each. On the same structures the error was 0.26 eV (77%) in HSE06-D3(BJ), 0.21 eV (62%) in rev-vdW-DF2, 0.19 eV (57%) in RPBE. An apparent activation energy of sticking is only a rough measure of the saddle's energy from the gas. RPBE has no dispersion term, so can put a state that dispersion binds, as it does a large adsorbed molecule, far too high. The methods' agreement is therefore also counted without it."], "members": [{"member": "AsH₃(g) → AsH₂* + H*", "note": "Its own record lists a doubt. Its reaction energy is for the product in which AsH₂ goes to the Ge atom and H to the Si atom, and its other values are for a path on which AsH₂ goes to the Si atom and H to the Ge atom.", "r²SCAN+rVV10": -0.29, "HSE06-D3(BJ)": -0.35, "rev-vdW-DF2": -0.08, "RPBE": 0.34}, {"member": "BH₃(g) → BH₂* + H*", "note": "Its own record lists a doubt.", "r²SCAN+rVV10": -1.67, "HSE06-D3(BJ)": -1.62, "rev-vdW-DF2": -1.36, "RPBE": -1.04}, {"member": "GeH₄(g) → GeH₃* + H*", "note": "Its own record says why its value may be off, so it's left out here."}, {"member": "PH₃(g) → PH₂* + H*", "r²SCAN+rVV10": -0.41, "HSE06-D3(BJ)": -0.4, "rev-vdW-DF2": -0.19, "RPBE": 0.23}, {"member": "SiH₂Cl₂(g) → SiHCl₂* + H*", "note": "Its value was withheld."}, {"member": "SiH₃CH₃(g) → SiH₂CH₃* + H*", "r²SCAN+rVV10": -0.2, "HSE06-D3(BJ)": -0.28, "rev-vdW-DF2": -0.08, "RPBE": 0.43}, {"member": "SiH₄(g) → SiH₃* + H*", "note": "Its value was withheld."}, {"member": "Si₂H₆(g) → Si₂H₅* + H*", "r²SCAN+rVV10": -0.34, "HSE06-D3(BJ)": -0.49, "rev-vdW-DF2": -0.23, "RPBE": 0.42}], "agreement": {"margin": 0.03, "all methods but RPBE": {"on_each_member's_sign": {"agree": 5, "disagree": 0}, "on_each_pair's_order": {"agree": 8, "disagree": 1, "too_close_to_tell": 1}}, "all methods": {"on_each_member's_sign": {"agree": 1, "disagree": 4}, "on_each_pair's_order": {"agree": 6, "disagree": 2, "too_close_to_tell": 2}}, "HSE06-D3(BJ) against r²SCAN+rVV10": {"on_each_member's_sign": {"agree": 5, "disagree": 0}, "on_each_pair's_order": {"agree": 9, "disagree": 1}, "mean_difference": -0.046, "mean_absolute_difference_as_percent_of_the_mean_size": 12.0, "mean_absolute_difference_in_changes_between_members_as_percent_of_their_mean_size": 16.0}, "rev-vdW-DF2 against r²SCAN+rVV10": {"on_each_member's_sign": {"agree": 5, "disagree": 0}, "on_each_pair's_order": {"agree": 8, "disagree": 1, "too_close_to_tell": 1}, "mean_difference": 0.194, "mean_absolute_difference_as_percent_of_the_mean_size": 33.3, "mean_absolute_difference_in_changes_between_members_as_percent_of_their_mean_size": 16.3}, "RPBE against r²SCAN+rVV10": {"on_each_member's_sign": {"agree": 1, "disagree": 4}, "on_each_pair's_order": {"agree": 8, "disagree": 1, "too_close_to_tell": 1}, "mean_difference": 0.658, "mean_absolute_difference_as_percent_of_the_mean_size": 113.1, "mean_absolute_difference_in_changes_between_members_as_percent_of_their_mean_size": 8.8}}}, {"quantity": "the adsorption energy, in eV", "methods_and_checks": ["Plane-wave PAW DFT on slabs in the DFT code, with no zero-point terms. A learned potential proposed the structures, r²SCAN+rVV10 converged them, and any other method is a single point on those. This sort of step missed our check against measurements. Against 3 measured activation energies of hydrides' and HCl's sticking on Si(001) and Ge(001), with zero-point terms added and the lowest of our mechanisms for each, r²SCAN+rVV10 was off by 0.33 eV on average (98% of their mean size), and too low in each. On the same structures the error was 0.26 eV (77%) in HSE06-D3(BJ), 0.21 eV (62%) in rev-vdW-DF2, 0.19 eV (57%) in RPBE. An apparent activation energy of sticking is only a rough measure of the saddle's energy from the gas. RPBE has no dispersion term, so can put a state that dispersion binds, as it does a large adsorbed molecule, far too high. The methods' agreement is therefore also counted without it."], "members": [{"member": "AsH₃(g) → AsH₂* + H*", "note": "Its own record lists a doubt. Its reaction energy is for the product in which AsH₂ goes to the Ge atom and H to the Si atom, and its other values are for a path on which AsH₂ goes to the Si atom and H to the Ge atom.", "r²SCAN+rVV10": -0.98, "HSE06-D3(BJ)": -1.14, "rev-vdW-DF2": -0.78, "RPBE": -0.36}, {"member": "BH₃(g) → BH₂* + H*", "note": "Its own record lists a doubt.", "r²SCAN+rVV10": -1.78, "HSE06-D3(BJ)": -1.74, "rev-vdW-DF2": -1.5, "RPBE": -1.19}, {"member": "GeH₄(g) → GeH₃* + H*", "note": "Its own record lists a doubt. Its reaction energy is for the product in which GeH₃ goes to the Ge atom and H to the Si atom, and its other values are for a path on which GeH₃ goes to the Si atom and H to the Ge atom.", "r²SCAN+rVV10": -0.52, "HSE06-D3(BJ)": -0.63, "rev-vdW-DF2": -0.44, "RPBE": 0.07}, {"member": "PH₃(g) → PH₂* + H*", "r²SCAN+rVV10": -1.27, "HSE06-D3(BJ)": -1.37, "rev-vdW-DF2": -1.06, "RPBE": -0.64}, {"member": "SiH₂Cl₂(g) → SiHCl₂* + H*", "note": "Its own record lists a doubt. Its reaction energy is for the product in which SiHCl₂ goes to the Ge atom and H to the Si atom, and its other values are for a path on which SiHCl₂ goes to the Si atom and H to the Ge atom.", "r²SCAN+rVV10": -0.49, "HSE06-D3(BJ)": -0.65, "rev-vdW-DF2": -0.42, "RPBE": 0.25}, {"member": "SiH₃CH₃(g) → SiH₂CH₃* + H*", "r²SCAN+rVV10": -0.67, "HSE06-D3(BJ)": -0.79, "rev-vdW-DF2": -0.57, "RPBE": 0.1}, {"member": "SiH₄(g) → SiH₃* + H*", "note": "Its own record lists a doubt. Its reaction energy is for the product in which SiH₃ goes to the Ge atom and H to the Si atom, and its other values are for a path on which SiH₃ goes to the Si atom and H to the Ge atom.", "r²SCAN+rVV10": -0.46, "HSE06-D3(BJ)": -0.57, "rev-vdW-DF2": -0.39, "RPBE": 0.12}, {"member": "Si₂H₆(g) → Si₂H₅* + H*", "r²SCAN+rVV10": -0.61, "HSE06-D3(BJ)": -0.79, "rev-vdW-DF2": -0.56, "RPBE": 0.09}], "agreement": {"margin": 0.03, "all methods but RPBE": {"on_each_member's_sign": {"agree": 8, "disagree": 0}, "on_each_pair's_order": {"agree": 25, "disagree": 0, "too_close_to_tell": 3}}, "all methods": {"on_each_member's_sign": {"agree": 3, "disagree": 5}, "on_each_pair's_order": {"agree": 21, "disagree": 1, "too_close_to_tell": 6}}, "HSE06-D3(BJ) against r²SCAN+rVV10": {"on_each_member's_sign": {"agree": 8, "disagree": 0}, "on_each_pair's_order": {"agree": 25, "disagree": 0, "too_close_to_tell": 3}, "mean_difference": -0.112, "mean_absolute_difference_as_percent_of_the_mean_size": 14.5, "mean_absolute_difference_in_changes_between_members_as_percent_of_their_mean_size": 13.7}, "rev-vdW-DF2 against r²SCAN+rVV10": {"on_each_member's_sign": {"agree": 8, "disagree": 0}, "on_each_pair's_order": {"agree": 25, "disagree": 0, "too_close_to_tell": 3}, "mean_difference": 0.133, "mean_absolute_difference_as_percent_of_the_mean_size": 15.6, "mean_absolute_difference_in_changes_between_members_as_percent_of_their_mean_size": 18.7}, "RPBE against r²SCAN+rVV10": {"on_each_member's_sign": {"agree": 3, "disagree": 5}, "on_each_pair's_order": {"agree": 21, "disagree": 0, "too_close_to_tell": 7}, "mean_difference": 0.653, "mean_absolute_difference_as_percent_of_the_mean_size": 77.0, "mean_absolute_difference_in_changes_between_members_as_percent_of_their_mean_size": 16.6}}}, {"quantity": "the reaction energy, in eV", "methods_and_checks": ["Plane-wave PAW DFT on slabs in the DFT code, with no zero-point terms. A learned potential proposed the structures, r²SCAN+rVV10 converged them, and any other method is a single point on those. This sort of step missed our check against measurements. Against 3 measured activation energies of hydrides' and HCl's sticking on Si(001) and Ge(001), with zero-point terms added and the lowest of our mechanisms for each, r²SCAN+rVV10 was off by 0.33 eV on average (98% of their mean size), and too low in each. On the same structures the error was 0.26 eV (77%) in HSE06-D3(BJ), 0.21 eV (62%) in rev-vdW-DF2, 0.19 eV (57%) in RPBE. An apparent activation energy of sticking is only a rough measure of the saddle's energy from the gas. RPBE has no dispersion term, so can put a state that dispersion binds, as it does a large adsorbed molecule, far too high. The methods' agreement is therefore also counted without it."], "members": [{"member": "AsH₃(g) → AsH₂* + H*", "note": "Its own record lists a doubt. Its reaction energy is for the product in which AsH₂ goes to the Ge atom and H to the Si atom, and its other values are for a path on which AsH₂ goes to the Si atom and H to the Ge atom.", "r²SCAN+rVV10": -2.08, "HSE06-D3(BJ)": -2.14, "rev-vdW-DF2": -1.75, "RPBE": -1.36}, {"member": "BH₃(g) → BH₂* + H*", "note": "Its own record lists a doubt.", "r²SCAN+rVV10": -1.86, "HSE06-D3(BJ)": -1.82, "rev-vdW-DF2": -1.6, "RPBE": -1.23}, {"member": "GeH₄(g) → GeH₃* + H*", "note": "Its own record lists a doubt. Its reaction energy is for the product in which GeH₃ goes to the Ge atom and H to the Si atom, and its other values are for a path on which GeH₃ goes to the Si atom and H to the Ge atom.", "r²SCAN+rVV10": -2.0, "HSE06-D3(BJ)": -2.06, "rev-vdW-DF2": -1.66, "RPBE": -1.29}, {"member": "PH₃(g) → PH₂* + H*", "r²SCAN+rVV10": -1.85, "HSE06-D3(BJ)": -1.89, "rev-vdW-DF2": -1.49, "RPBE": -1.11}, {"member": "SiH₂Cl₂(g) → SiHCl₂* + H*", "note": "Its own record lists a doubt. Its reaction energy is for the product in which SiHCl₂ goes to the Ge atom and H to the Si atom, and its other values are for a path on which SiHCl₂ goes to the Si atom and H to the Ge atom.", "r²SCAN+rVV10": -2.02, "HSE06-D3(BJ)": -2.16, "rev-vdW-DF2": -1.69, "RPBE": -1.04}, {"member": "SiH₃CH₃(g) → SiH₂CH₃* + H*", "r²SCAN+rVV10": -1.94, "HSE06-D3(BJ)": -2.02, "rev-vdW-DF2": -1.59, "RPBE": -1.13}, {"member": "SiH₄(g) → SiH₃* + H*", "note": "Its own record lists a doubt. Its reaction energy is for the product in which SiH₃ goes to the Ge atom and H to the Si atom, and its other values are for a path on which SiH₃ goes to the Si atom and H to the Ge atom.", "r²SCAN+rVV10": -1.86, "HSE06-D3(BJ)": -1.93, "rev-vdW-DF2": -1.52, "RPBE": -1.16}, {"member": "Si₂H₆(g) → Si₂H₅* + H*", "r²SCAN+rVV10": -2.16, "HSE06-D3(BJ)": -2.33, "rev-vdW-DF2": -1.81, "RPBE": -1.09}], "agreement": {"margin": 0.03, "all methods but RPBE": {"on_each_member's_sign": {"agree": 8, "disagree": 0}, "on_each_pair's_order": {"agree": 22, "disagree": 2, "too_close_to_tell": 4}}, "all methods": {"on_each_member's_sign": {"agree": 8, "disagree": 0}, "on_each_pair's_order": {"agree": 10, "disagree": 13, "too_close_to_tell": 5}}, "HSE06-D3(BJ) against r²SCAN+rVV10": {"on_each_member's_sign": {"agree": 8, "disagree": 0}, "on_each_pair's_order": {"agree": 23, "disagree": 0, "too_close_to_tell": 5}, "mean_difference": -0.0725, "mean_absolute_difference_as_percent_of_the_mean_size": 4.2, "mean_absolute_difference_in_changes_between_members_as_percent_of_their_mean_size": 53.5}, "rev-vdW-DF2 against r²SCAN+rVV10": {"on_each_member's_sign": {"agree": 8, "disagree": 0}, "on_each_pair's_order": {"agree": 23, "disagree": 0, "too_close_to_tell": 5}, "mean_difference": 0.333, "mean_absolute_difference_as_percent_of_the_mean_size": 16.9, "mean_absolute_difference_in_changes_between_members_as_percent_of_their_mean_size": 22.6}, "RPBE against r²SCAN+rVV10": {"on_each_member's_sign": {"agree": 8, "disagree": 0}, "on_each_pair's_order": {"agree": 11, "disagree": 10, "too_close_to_tell": 7}, "mean_difference": 0.795, "mean_absolute_difference_as_percent_of_the_mean_size": 40.3, "mean_absolute_difference_in_changes_between_members_as_percent_of_their_mean_size": 126.0}}}]}